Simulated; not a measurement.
{"material": "amorphous SiO₂/largely crystalline HfO₂ with an oxide layer of 50% Ba and 50% Tl", "family": "dipole layers between amorphous silica and largely crystalline hafnia", "design": {"dopant": "Tl", "codopant": "Ba", "share": 50}, "added_cations_1e14_per_cm2": {"Ba": 3.63, "Tl": 3.63}, "method": "Learned potentials made this structure. NEP89 quenched the two films, and PET-MAD relaxed them, and then, with every mass set to 25 u, melted the middle of the stack at 5000 K, held it at 3200 K for 4.5 ps, cooled it to 1400 K in 9 ps and then to 100 K, and relaxed it. r²SCAN at 500 eV (PAW, Γ point, dipole correction) then relaxed it for up to 12 steps, towards 0.12 eV/Å. Atoms tagged 0 stayed where the potentials put them, and those tagged 2 moved as one body. The undoped stacks' and crystalline oxides' values were calculated beforehand in the DFT code, with the same PAW files. A threshold shift is the vacuum step of a blank, which is the same stack with a layer of HfO₂, less this stack's.", "check_against_measurements": "This method missed its check: for six elements, differences between mean shifts were 0.32 V off, where 0.25 was allowed and predicting no change gives 0.44. That supports a large change's direction, and not its size. The other quantities are unchecked. No measured shift was compared for Ba. No measured shift was compared for Tl.", "limits": "There is no silicon channel, gate metal or fixed charge, and the layer was put at the interface by hand. The potentials have no explicit long-range electrostatics. PET-MAD's energies favour large dipoles more than r²SCAN's do, so it probably exaggerates differences between layers. The slab's free faces can set its gap. The melt's height is fixed by an assumed volume for each oxide, which the added thickness mostly repeats.", "note": "This is one small glass. Its step scatters from glass to glass by 0.6 to 1.2 V, depending on the layer, so only the mean of many is a prediction. A state's shares are as the DFT code divides it among the atoms, and another division would give other shares.", "zero_of_the_shifts": "The blank only adds HfO₂ to HfO₂, which should shift nothing, yet its vacuum step lies 0.26 ± 0.05 V from that of the stack with no layer, for an unknown cause. So the zero of these shifts is unsure by about that much, and those from the blank were mostly more negative than the measured ones.", "threshold_shift_of_all_cells_V": {"mean": -1.198, "standard_error": 0.087, "cells": 123, "mean_from_the_stack_with_no_layer": -0.944}, "r2SCAN": {"vacuum_step_hafnia_less_silica_eV": 0.831, "slab_gap_eV": 2.842, "highest_filled_state_shares": {"Si": 0.01, "O": 0.6, "Hf": 0.04, "Tl": 0.34, "Ba": 0.01}, "lowest_empty_state_shares": {"Si": 0.29, "O": 0.67, "Hf": 0.0, "Tl": 0.01, "Ba": 0.03}, "threshold_shift_V": -2.072, "largest_force_left_eV_per_angstrom": 0.078, "dopants": {"Ba": {"effective_coordination_number": 4.36, "oxygen_bond_angstrom": 2.645, "share_of_its_oxygens_on_Si": 0.69, "share_of_its_oxygens_on_Hf": 0.31}, "Tl": {"effective_coordination_number": 3.17, "oxygen_bond_angstrom": 2.582, "share_of_its_oxygens_on_Si": 0.33, "share_of_its_oxygens_on_Hf": 0.75}}, "Si_O_Si_bridges": 44, "oxygens_on_one_Si": 8, "O_O_bonds": 0}, "structure_from_the_learned_potentials": {"cell_angstrom": [10.5, 10.5, 29.0], "elements": "Si Si O O O O Si Si O Si Si Si O O Si O O O O O Si Si Si O Si Si O O Si Si O Si O O O O O Si Si O O O O O O O O O O O Si O Si O O O Si O O O Si O O O O O O O O Si Si O O O O O Hf Hf Hf O O O Hf O O O O O Hf O Hf O Hf O O O O Hf O O Hf O Hf Hf Hf O O Hf Hf O Hf O O O O O Hf O O O O O Hf Hf Hf O Hf O Hf O O O O O O Hf O O O O O Hf O Hf O O O Tl Tl Ba Ba Ba O Tl O Ba O Tl", "tags": "11101110100010000010101010011111000100001110011001001010010111100110010111211111121212222121212112221222111211222212111221212112221111222222112111111111111111", "positions_angstrom": [[9.217, 1.1, 12.769], [8.214, 1.052, 9.035], [1.743, 5.596, 9.353], [2.651, 1.291, 7.05], [2.092, 6.845, 12.438], [6.36, 8.853, 12.104], [3.508, 7.436, 12.046], [8.625, 1.405, 5.94], [4.809, 3.56, 12.779], [2.862, 2.906, 6.98], [1.826, 6.92, 8.333], [10.411, 3.842, 5.891], [4.184, 8.187, 13.322], [6.499, 3.457, 7.214], [7.624, 4.631, 7.258], [4.256, 3.054, 6.059], [7.015, 5.874, 6.434], [8.949, 10.359, 5.518], [5.768, 10.147, 14.24], [7.37, 8.236, 5.392], [7.922, 8.909, 11.64], [3.783, 0.12, 7.087], [2.203, 4.018, 9.657], [3.461, 9.398, 6.056], [5.717, 8.662, 13.624], [7.291, 8.768, 8.598], [8.755, 1.414, 7.584], [6.521, 7.456, 14.351], [8.462, 4.103, 12.915], [7.286, 3.985, 10.05], [9.594, 0.612, 14.223], [4.58, 4.518, 11.527], [2.096, 7.242, 5.187], [6.136, 8.044, 7.708], [7.091, 1.838, 5.454], [3.077, 4.052, 10.992], [9.135, 4.276, 6.803], [0.604, 6.722, 5.674], [6.324, 7.329, 6.245], [3.176, 3.6, 8.439], [8.21, 2.442, 12.885], [9.01, 8.102, 12.405], [7.512, 2.345, 9.781], [7.843, 4.937, 8.821], [9.776, 2.42, 5.308], [7.777, 8.296, 10.074], [1.588, 8.313, 9.129], [1.421, 3.504, 6.474], [3.222, 7.095, 7.51], [5.704, 4.149, 10.359], [3.409, 7.758, 6.032], [8.639, 8.682, 7.639], [6.547, 5.897, 14.892], [4.869, 7.239, 5.523], [3.452, 8.662, 10.872], [10.0, 7.893, 5.409], [8.78, 8.806, 5.991], [1.782, 0.258, 10.174], [7.026, 10.352, 8.846], [9.96, 4.531, 13.205], [0.549, 1.342, 10.378], [5.083, 5.313, 15.129], [0.097, 1.461, 11.93], [5.224, 0.85, 6.863], [3.758, 9.966, 8.548], [9.693, 0.76, 9.682], [4.503, 6.156, 11.642], [0.204, 5.249, 5.054], [0.657, 6.54, 7.292], [2.662, 9.45, 9.692], [5.748, 2.313, 6.342], [8.238, 0.077, 11.838], [3.342, 7.725, 18.289], [6.251, 2.434, 20.282], [7.977, 2.454, 23.941], [9.032, 9.464, 20.188], [7.286, 5.968, 18.256], [4.86, 4.198, 19.756], [4.806, 7.65, 19.786], [3.548, 0.573, 18.146], [1.754, 6.078, 16.438], [2.727, 5.959, 23.934], [10.25, 7.852, 19.773], [10.419, 2.457, 23.884], [1.024, 0.694, 18.226], [7.979, 5.953, 23.936], [2.72, 9.458, 23.938], [10.373, 7.71, 21.927], [9.124, 7.706, 23.514], [8.745, 0.536, 18.317], [6.537, 9.454, 22.413], [1.052, 2.39, 20.267], [9.124, 0.703, 23.516], [0.784, 6.005, 20.081], [7.65, 4.201, 22.124], [3.722, 5.906, 19.993], [6.156, 7.811, 18.268], [3.871, 0.706, 23.514], [5.123, 0.704, 21.929], [7.652, 0.702, 22.128], [2.346, 2.41, 18.227], [5.124, 7.704, 21.927], [3.871, 7.707, 23.511], [3.873, 4.206, 23.515], [10.182, 0.713, 19.771], [6.281, 9.447, 20.322], [1.021, 4.046, 18.264], [1.287, 5.959, 22.408], [7.538, 9.39, 18.788], [6.299, 5.954, 20.187], [6.537, 5.953, 22.412], [7.651, 7.706, 22.126], [5.123, 4.205, 21.931], [10.374, 0.706, 21.928], [8.65, 7.53, 18.59], [10.42, 5.958, 23.881], [2.285, 5.857, 18.285], [2.508, 2.447, 16.233], [3.749, 2.46, 19.821], [2.401, 7.71, 22.119], [2.402, 0.709, 22.122], [1.075, 9.492, 20.292], [6.536, 2.452, 22.414], [7.527, 2.311, 18.536], [1.284, 9.459, 22.408], [6.266, 0.648, 18.352], [4.858, 0.723, 19.794], [10.415, 9.459, 23.883], [1.288, 2.458, 22.41], [2.726, 2.458, 23.939], [6.224, 4.091, 18.246], [7.372, 4.872, 13.84], [9.049, 2.436, 19.907], [0.811, 8.145, 18.141], [5.162, 9.454, 23.881], [9.124, 4.203, 23.511], [5.168, 2.454, 23.887], [5.17, 5.958, 23.887], [7.972, 9.455, 23.946], [2.402, 4.208, 22.124], [3.767, 9.456, 20.129], [10.303, 4.067, 19.818], [10.374, 4.204, 21.925], [2.357, 9.489, 18.666], [1.031, 2.856, 9.845], [7.671, 2.419, 16.568], [3.56, 4.27, 18.051], [7.953, 10.309, 15.762], [1.562, 0.418, 15.393], [5.213, 2.919, 15.97], [10.332, 6.376, 11.393], [2.563, 4.948, 14.436], [8.797, 4.734, 18.708], [9.68, 3.656, 15.973], [7.445, 5.9, 16.256], [5.733, 1.202, 12.138], [8.152, 4.489, 11.316], [10.394, 7.505, 15.866]]}, "structure_after_r2SCAN": {"cell_angstrom": [10.5, 10.5, 29.0], "elements": "Si Si O O O O Si Si O Si Si Si O O Si O O O O O Si Si Si O Si Si O O Si Si O Si O O O O O Si Si O O O O O O O O O O O Si O Si O O O Si O O O Si O O O O O O O O Si Si O O O O O Hf Hf Hf O O O Hf O O O O O Hf O Hf O Hf O O O O Hf O O Hf O Hf Hf Hf O O Hf Hf O Hf O O O O O Hf O O O O O Hf Hf Hf O Hf O Hf O O O O O O Hf O O O O O Hf O Hf O O O Tl Tl Ba Ba Ba O Tl O Ba O Tl", "tags": "11101110100010000010101010011111000100001110011001001010010111100110010111211111121212222121212112221222111211222212111221212112221111222222112111111111111111", "positions_angstrom": [[9.216, 1.079, 12.734], [8.22, 1.042, 9.042], [1.744, 5.594, 9.336], [2.651, 1.291, 7.05], [2.099, 6.782, 12.392], [6.385, 8.815, 12.117], [3.508, 7.394, 12.027], [8.625, 1.405, 5.94], [4.808, 3.528, 12.73], [2.862, 2.906, 6.98], [1.826, 6.92, 8.333], [10.411, 3.842, 5.891], [4.192, 8.14, 13.291], [6.499, 3.457, 7.214], [7.624, 4.631, 7.258], [4.256, 3.054, 6.059], [7.015, 5.874, 6.434], [8.949, 10.359, 5.518], [5.751, 10.092, 14.237], [7.37, 8.236, 5.392], [7.932, 8.909, 11.63], [3.783, 0.12, 7.087], [2.196, 4.015, 9.653], [3.461, 9.398, 6.056], [5.719, 8.607, 13.63], [7.291, 8.768, 8.598], [8.755, 1.414, 7.584], [6.511, 7.384, 14.342], [8.461, 4.071, 12.894], [7.282, 3.974, 10.043], [9.605, 0.549, 14.157], [4.584, 4.501, 11.496], [2.096, 7.242, 5.187], [6.136, 8.044, 7.708], [7.091, 1.838, 5.454], [3.071, 4.042, 10.977], [9.135, 4.276, 6.803], [0.604, 6.722, 5.674], [6.324, 7.329, 6.245], [3.176, 3.6, 8.439], [8.209, 2.416, 12.852], [9.056, 8.137, 12.377], [7.527, 2.347, 9.756], [7.843, 4.937, 8.821], [9.776, 2.42, 5.308], [7.768, 8.287, 10.063], [1.58, 8.33, 9.089], [1.421, 3.504, 6.474], [3.222, 7.095, 7.51], [5.697, 4.138, 10.314], [3.409, 7.758, 6.032], [8.639, 8.682, 7.639], [6.5, 5.814, 14.853], [4.869, 7.239, 5.523], [3.438, 8.631, 10.851], [10.0, 7.893, 5.409], [8.78, 8.806, 5.991], [1.79, 0.258, 10.159], [7.026, 10.352, 8.846], [9.958, 4.503, 13.169], [0.549, 1.336, 10.354], [5.026, 5.245, 15.04], [0.089, 1.473, 11.892], [5.224, 0.85, 6.863], [3.758, 9.966, 8.548], [9.714, 0.733, 9.641], [4.515, 6.14, 11.578], [0.204, 5.249, 5.054], [0.657, 6.54, 7.292], [2.659, 9.441, 9.69], [5.748, 2.313, 6.342], [8.229, 0.081, 11.771], [3.337, 7.485, 18.243], [6.26, 2.186, 20.207], [7.98, 2.215, 23.874], [9.038, 9.232, 20.127], [7.29, 5.751, 18.227], [4.878, 3.958, 19.705], [4.803, 7.419, 19.733], [3.56, 0.338, 18.076], [1.756, 5.878, 16.406], [2.73, 5.72, 23.868], [10.262, 7.627, 19.713], [10.422, 2.218, 23.817], [1.032, 0.474, 18.141], [7.982, 5.714, 23.87], [2.723, 9.219, 23.872], [10.375, 7.47, 21.861], [9.126, 7.467, 23.447], [8.755, 0.286, 18.248], [6.54, 9.215, 22.347], [1.058, 2.153, 20.191], [9.127, 0.464, 23.449], [0.809, 5.777, 20.004], [7.653, 3.962, 22.058], [3.732, 5.662, 19.938], [6.156, 7.577, 18.221], [3.874, 0.466, 23.447], [5.126, 0.465, 21.863], [7.655, 0.462, 22.061], [2.363, 2.171, 18.167], [5.126, 7.464, 21.86], [3.874, 7.468, 23.444], [3.876, 3.967, 23.449], [10.197, 0.48, 19.702], [6.279, 9.209, 20.257], [1.041, 3.807, 18.196], [1.29, 5.72, 22.341], [7.545, 9.144, 18.74], [6.306, 5.72, 20.121], [6.54, 5.714, 22.346], [7.654, 7.466, 22.059], [5.126, 3.965, 21.864], [10.377, 0.466, 21.862], [8.658, 7.298, 18.541], [10.423, 5.719, 23.814], [2.308, 5.606, 18.247], [2.534, 2.249, 16.161], [3.758, 2.225, 19.751], [2.404, 7.47, 22.053], [2.405, 0.469, 22.056], [1.082, 9.262, 20.219], [6.539, 2.212, 22.347], [7.526, 2.046, 18.475], [1.287, 9.219, 22.342], [6.273, 0.398, 18.285], [4.864, 0.481, 19.733], [10.418, 9.219, 23.817], [1.29, 2.218, 22.344], [2.729, 2.219, 23.873], [6.256, 3.857, 18.199], [7.336, 4.824, 13.778], [9.065, 2.215, 19.798], [0.794, 7.959, 18.068], [5.165, 9.215, 23.815], [9.127, 3.963, 23.445], [5.171, 2.215, 23.821], [5.172, 5.719, 23.82], [7.975, 9.215, 23.88], [2.405, 3.968, 22.058], [3.766, 9.223, 20.065], [10.322, 3.839, 19.755], [10.376, 3.964, 21.859], [2.371, 9.255, 18.598], [1.027, 2.851, 9.81], [7.683, 2.203, 16.497], [3.595, 4.035, 17.982], [8.026, 10.208, 15.722], [1.566, 0.23, 15.396], [5.216, 2.859, 15.955], [10.328, 6.356, 11.418], [2.493, 4.773, 14.397], [8.845, 4.558, 18.636], [9.583, 3.674, 16.035], [7.388, 5.714, 16.216], [5.722, 1.162, 12.224], [8.151, 4.47, 11.297], [10.399, 7.327, 15.867]]}, "run_times": ["melt and quench of 2 cells with the learned potential PET-MAD, 64 runs (158 atoms): 1,939 to 5,186 s each on 4 vCPUs (AMD EPYC, Intel Xeon).", "r²SCAN relaxation, 123 runs (158 atoms): 122 to 1,612 s each on 16 vCPUs (AMD EPYC, Intel Xeon).", "HSE06 single point, 4 runs (158 atoms): 371 to 1,193 s each on 16 vCPUs (AMD EPYC, Intel Xeon)."]}